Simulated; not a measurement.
{"formula": "Ti6C3N2", "space_group": "C2/m", "property": "shifts of the vibrations at Γ with pressure", "method": {"name": "harmonic modes at Γ, from force constants by perturbation theory in r²SCAN, in cells with 2% less and more volume, with the shape and atoms relaxed", "program": "The DFT code, with our own scripts for the modes and their slopes", "known_error": "In our only test on a metal, Sb, the slope was nearly twice the measured one, while in 14 insulators without moments, half of 62 measured slopes, all under 10 cm⁻¹ per GPa, were met within 0.4."}, "notes": ["A Grüneisen parameter is −d ln ν/d ln V, and a slope is that times the frequency over the bulk modulus, both at zero pressure and 0 K.", "In our tests on 20 non-magnetic metals in r²SCAN, 1.5 times the k-points along each axis changed the highest line's Grüneisen parameter by 3% or less in 18, and by 10 and 14% in the other two.", "In our tests, two codes' Grüneisen parameters differed by up to 0.15 for lines above 170 cm⁻¹, and mostly by up to 0.4 for those from 90 to 150, and none under 90 was compared.", "The cell's angles change too, so the axes' changes needn't add up to the volume's.", "The k-points can move a metal's low modes far: in our tests a denser mesh raised one by half in one metal, and made a large imaginary one real in another."], "caution": "Some of these results are doubtful; see the notes after them.", "values": {"highest_mode_slope_cm-1_per_GPa": 2.4, "highest_mode_gruneisen_parameter": 0.74, "least_gruneisen_parameter_of_modes_from_50_cm-1": 0.74, "modes": [{"frequency_cm-1": 255, "symmetry": "Ag", "allowed_in": "Raman", "gruneisen_parameter": 1.97, "slope_cm-1_per_GPa": 2.2, "kinetic_energy_and_motion": "Ti 100%"}, {"frequency_cm-1": 260, "symmetry": "Bg", "allowed_in": "Raman", "gruneisen_parameter": 1.78, "slope_cm-1_per_GPa": 2.0, "kinetic_energy_and_motion": "Ti 100%"}, {"frequency_cm-1": 277, "symmetry": "Bu", "allowed_in": "infrared", "gruneisen_parameter": 1.68, "slope_cm-1_per_GPa": 2.0, "kinetic_energy_and_motion": "Ti 99%"}, {"frequency_cm-1": 287, "symmetry": "Bg", "allowed_in": "Raman", "gruneisen_parameter": 0.86, "slope_cm-1_per_GPa": 1.1, "kinetic_energy_and_motion": "Ti 98%"}, {"frequency_cm-1": 287, "symmetry": "Au", "allowed_in": "infrared", "gruneisen_parameter": 1.75, "slope_cm-1_per_GPa": 2.2, "kinetic_energy_and_motion": "Ti 99%"}, {"frequency_cm-1": 293, "symmetry": "Bu", "allowed_in": "infrared", "gruneisen_parameter": 1.29, "slope_cm-1_per_GPa": 1.7, "kinetic_energy_and_motion": "Ti 97%"}, {"frequency_cm-1": 301, "symmetry": "Ag", "allowed_in": "Raman", "gruneisen_parameter": 1.3, "slope_cm-1_per_GPa": 1.7, "kinetic_energy_and_motion": "Ti 99%"}, {"frequency_cm-1": 307, "symmetry": "Ag", "allowed_in": "Raman", "gruneisen_parameter": 1.14, "slope_cm-1_per_GPa": 1.5, "kinetic_energy_and_motion": "Ti 97%"}, {"frequency_cm-1": 308, "symmetry": "Bu", "allowed_in": "infrared", "gruneisen_parameter": 1.05, "slope_cm-1_per_GPa": 1.4, "kinetic_energy_and_motion": "Ti 96%"}, {"frequency_cm-1": 315, "symmetry": "Bg", "allowed_in": "Raman", "gruneisen_parameter": 1.35, "slope_cm-1_per_GPa": 1.9, "kinetic_energy_and_motion": "Ti 98%"}, {"frequency_cm-1": 351, "symmetry": "Bg", "allowed_in": "Raman", "gruneisen_parameter": 1.14, "slope_cm-1_per_GPa": 1.8, "kinetic_energy_and_motion": "Ti 99%"}, {"frequency_cm-1": 366, "symmetry": "Ag", "allowed_in": "Raman", "gruneisen_parameter": 1.07, "slope_cm-1_per_GPa": 1.7, "kinetic_energy_and_motion": "Ti 99%"}, {"frequency_cm-1": 377, "symmetry": "Au", "allowed_in": "infrared", "gruneisen_parameter": 1.14, "slope_cm-1_per_GPa": 1.9, "kinetic_energy_and_motion": "Ti 98%"}, {"frequency_cm-1": 395, "symmetry": "Au", "allowed_in": "infrared", "gruneisen_parameter": 1.24, "slope_cm-1_per_GPa": 2.2, "kinetic_energy_and_motion": "Ti 97%"}, {"frequency_cm-1": 411, "symmetry": "Ag", "allowed_in": "Raman", "gruneisen_parameter": 1.29, "slope_cm-1_per_GPa": 2.3, "kinetic_energy_and_motion": "Ti 99%"}, {"frequency_cm-1": 510, "symmetry": "Au", "allowed_in": "infrared", "gruneisen_parameter": 1.82, "slope_cm-1_per_GPa": 4.1, "kinetic_energy_and_motion": "N 87%; stretches Ti–N"}, {"frequency_cm-1": 524, "symmetry": "Bu", "allowed_in": "infrared", "gruneisen_parameter": 1.69, "slope_cm-1_per_GPa": 3.9, "kinetic_energy_and_motion": "N 87%; stretches Ti–N"}, {"frequency_cm-1": 527, "symmetry": "Ag", "allowed_in": "Raman", "gruneisen_parameter": 1.64, "slope_cm-1_per_GPa": 3.8, "kinetic_energy_and_motion": "N 95%; stretches Ti–N"}, {"frequency_cm-1": 528, "symmetry": "Bg", "allowed_in": "Raman", "gruneisen_parameter": 1.58, "slope_cm-1_per_GPa": 3.7, "kinetic_energy_and_motion": "N 90%; stretches Ti–N"}, {"frequency_cm-1": 549, "symmetry": "Bu", "allowed_in": "infrared", "gruneisen_parameter": 1.68, "slope_cm-1_per_GPa": 4.1, "kinetic_energy_and_motion": "C 93%; stretches Ti–C"}, {"frequency_cm-1": 556, "symmetry": "Bg", "allowed_in": "Raman", "gruneisen_parameter": 1.49, "slope_cm-1_per_GPa": 3.6, "kinetic_energy_and_motion": "C 80%, N 19%; stretches Ti–C"}, {"frequency_cm-1": 572, "symmetry": "Bu", "allowed_in": "infrared", "gruneisen_parameter": 1.63, "slope_cm-1_per_GPa": 4.1, "kinetic_energy_and_motion": "N 59%, C 26%, Ti 15%; stretches Ti–N"}, {"frequency_cm-1": 575, "symmetry": "Bg", "allowed_in": "Raman", "gruneisen_parameter": 1.41, "slope_cm-1_per_GPa": 3.6, "kinetic_energy_and_motion": "N 84%, C 16%; stretches Ti–N"}, {"frequency_cm-1": 628, "symmetry": "Au", "allowed_in": "infrared", "gruneisen_parameter": 1.21, "slope_cm-1_per_GPa": 3.3, "kinetic_energy_and_motion": "C 89%; stretches Ti–C"}, {"frequency_cm-1": 632, "symmetry": "Bu", "allowed_in": "infrared", "gruneisen_parameter": 1.4, "slope_cm-1_per_GPa": 3.9, "kinetic_energy_and_motion": "C 71%, N 27%; stretches Ti–C"}, {"frequency_cm-1": 647, "symmetry": "Au", "allowed_in": "infrared", "gruneisen_parameter": 1.27, "slope_cm-1_per_GPa": 3.6, "kinetic_energy_and_motion": "C 98%; stretches Ti–C"}, {"frequency_cm-1": 675, "symmetry": "Bg", "allowed_in": "Raman", "gruneisen_parameter": 1.07, "slope_cm-1_per_GPa": 3.2, "kinetic_energy_and_motion": "C 93%; stretches Ti–C"}, {"frequency_cm-1": 680, "symmetry": "Bu", "allowed_in": "infrared", "gruneisen_parameter": 0.99, "slope_cm-1_per_GPa": 3.0, "kinetic_energy_and_motion": "C 88%; stretches Ti–C"}, {"frequency_cm-1": 682, "symmetry": "Ag", "allowed_in": "Raman", "gruneisen_parameter": 0.92, "slope_cm-1_per_GPa": 2.8, "kinetic_energy_and_motion": "C 95%; stretches Ti–C"}, {"frequency_cm-1": 741, "symmetry": "Bu", "allowed_in": "infrared", "gruneisen_parameter": 0.74, "slope_cm-1_per_GPa": 2.4, "kinetic_energy_and_motion": "C 93%; stretches Ti–C"}], "bulk_modulus_GPa": 227, "percent_change_of_axes_for_1_percent_of_volume": {"a": 0.34, "b": 0.33, "c": 0.33}}, "structure": {"cell": {"a": 5.277, "b": 9.104, "c": 5.239, "beta": 109.65}, "sites": [["Ti", "4i", 0.2359, 0, 0.7644], ["Ti", "8j", 0.2379, 0.1766, 0.2466], ["C", "2a", 0, 0, 0], ["C", "4g", 0, 0.3344, 0], ["N", "4h", 0, 0.1669, 0.5]], "relaxed_in": "r²SCAN", "starting_structure": "a guess, made by putting other elements into another crystal's structure, and relaxing or resizing it with learned potentials"}, "ground_state": {"method": "r²SCAN", "program": "dft", "energy_above_hull_meV_per_atom": 0, "magnetic_order": "none"}, "notes_on_the_results": {"notes": ["If it's really a metal, free electrons largely hide the infrared lines.", "A separate calculation of its harmonic spectrum, by frozen waves, found no imaginary mode at its own wavevectors."]}, "run_times": {"this_property": ["r²SCAN relaxation in a fixed cell, 7 runs (11 atoms, 768 k-points): from 14 s to 34 s (both of those: 4 steps) on 16 vCPUs, summing to 2.7 min.", "r²SCAN DFPT Γ-point phonons with their ground state, 3 runs (11 atoms, 768 k-points): 29 to 33 min each on 16 vCPUs (Intel Xeon), summing to 93 min.", "Together these used 26 vCPU-hours."]}}